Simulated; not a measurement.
{"formula": "Zr2Ni2GaSb", "space_group": "I-42d", "property": "Seebeck coefficient against doping and temperature", "of": {"carriers": "holes"}, "method": {"name": "Boltzmann equation at a constant relaxation time, on HSE06's bands with spin–orbit coupling, as our own script fitted them to its levels and r²SCAN's", "program": "The DFT code and BoltzTraP2 26.3.1", "known_error": "In our tests on 16 doped crystals with gaps under 1 eV in r²SCAN, it missed 66 measured coefficients by 20 μV/K in the median, and nine in ten by under 70."}, "notes": ["BoltzTraP2 interpolated the bands from 233 k-points that symmetry leaves distinct, and misses further points near the edges by about 2 meV.", "Each mass is that of one parabolic band with as many holes and the same conductivity or Seebeck coefficient. Those are of the holes alone, and count the undoped crystal's own among them.", "The values without an axis are for grains of all orientations side by side.", "While one sign of carrier conducts, the coefficient depends on how the relaxation time changes with energy, and not on its length. The second set of values has scattering in proportion to the density of states, which in doped crystals missed measurements by more, nearly always falling short, and sometimes had the wrong sign.", "Doping only moves the Fermi level in the static crystal's bands, which is crude at 10²¹ per cm³. Phonon drag and polarons are left out, and whether the crystal can be so doped or so heated isn't calculated.", "The remaining notes are on the crystal's structure and ground state.", "In an intermetallic compound, boride, carbide or silicide of a transition metal, the gap in r²SCAN can be too wide as well as too narrow."], "caution": "Some of these results are doubtful; see the notes after them.", "structure": {"cell": {"a": 6.005, "c": 11.986}, "sites": [["Zr", "8c", 0, 0, 0.2427], ["Ni", "8d", 0.2495, 0.25, 0.125], ["Ga", "4a", 0, 0, 0], ["Sb", "4b", 0, 0, 0.5]], "relaxed_in": "r²SCAN", "starting_structure": "a calculated one from the Open Quantum Materials Database"}, "values": {"net_doping_per_cm3": [1e+18, 1e+19, 1e+20, 1e+21], "seebeck_coefficient_microvolt_per_K": {"300 K": [653, 455, 259, 92], "600 K": [589, 536, 340, 155], "900 K": [-183, 239, 380, 193]}, "seebeck_coefficient_with_scattering_by_density_of_states_microvolt_per_K": {"300 K": [606, 408, 215, 41], "600 K": [207, 475, 285, 99], "900 K": [-397, -168, 307, 140]}, "seebeck_coefficient_by_axis_microvolt_per_K": {"a": {"300 K": [659, 461, 265, 101], "600 K": [607, 545, 349, 162], "900 K": [-147, 273, 386, 198]}, "c": {"300 K": [639, 440, 243, 62], "600 K": [536, 508, 313, 127], "900 K": [-275, 134, 356, 176]}}, "conductivity_over_relaxation_time_1e18_per_ohm_m_s": {"300 K": [0.025, 0.25, 2.5, 23], "600 K": [0.025, 0.22, 2.2, 20], "900 K": [0.28, 0.29, 1.8, 16]}, "conductivity_over_relaxation_time_by_axis_1e18_per_ohm_m_s": {"a": {"300 K": [0.026, 0.26, 2.7, 26], "600 K": [0.028, 0.25, 2.5, 23], "900 K": [0.3, 0.32, 2.1, 19]}, "c": {"300 K": [0.022, 0.22, 2.2, 17], "600 K": [0.019, 0.16, 1.6, 13], "900 K": [0.23, 0.21, 1.2, 9.9]}}, "undoped_seebeck_coefficient_microvolt_per_K": {"600 K": -281, "900 K": -231}, "undoped_seebeck_coefficient_with_scattering_by_density_of_states_microvolt_per_K": {"600 K": -562, "900 K": -406}, "undoped_seebeck_coefficient_by_axis_microvolt_per_K": {"a": {"600 K": -250, "900 K": -198}, "c": {"600 K": -360, "900 K": -313}}, "undoped_conductivity_over_relaxation_time_1e18_per_ohm_m_s": {"600 K": 0.015, "900 K": 0.29}, "undoped_conductivity_over_relaxation_time_by_axis_1e18_per_ohm_m_s": {"a": {"600 K": 0.017, "900 K": 0.31}, "c": {"600 K": 0.013, "900 K": 0.25}}, "undoped_carriers_of_each_sign_per_cm3": {"600 K": 2.1e+17, "900 K": 4.3e+18}, "fermi_level_below_the_valence_band_top_eV": {"300 K": [-0.13, -0.07, -0.01, 0.1], "600 K": [-0.32, -0.2, -0.08, 0.07], "900 K": [-0.41, -0.34, -0.17, 0.02]}, "conductivity_mass_in_electron_masses": {"300 K": [1.1, 1.1, 1.1, 1.2], "600 K": [1.3, 1.3, 1.3, 1.4], "900 K": [1.6, 1.6, 1.6, 1.7]}, "seebeck_mass_in_electron_masses": {"300 K": [3.4, 3.4, 3.4, 3.3], "600 K": [3.3, 3.3, 3.3, 3.2], "900 K": [3.1, 3.1, 3.1, 3.0]}, "highest_power_factor_over_relaxation_time_1e10_W_per_m_K2_s": {"300 K": 22, "600 K": 47, "900 K": 61}, "doping_at_that_power_factor_per_cm3": {"300 K": 4e+20, "600 K": 9e+20, "900 K": 1e+21}, "seebeck_coefficient_at_that_power_factor_microvolt_per_K": {"300 K": 152, "600 K": 163, "900 K": 193}, "gap_of_these_bands_eV": 0.71}, "ground_state": {"method": "r²SCAN", "program": "dft", "energy_above_hull_meV_per_atom": 0, "magnetic_order": "none"}, "notes_on_the_results": {"notes": ["The bands are r²SCAN's, corrected by a fit to HSE06's own levels at 35 k-points. Near the edges the fit misses a point that is left out of it by about 6 meV, on average.", "The bands have a gap of 0.71 eV, against a gap of 0.71 eV in r²SCAN with spin–orbit coupling. HSE06 was made self-consistent on a thin k-mesh, which can widen a narrow gap by about 0.05 eV.", "Within 0.3 eV of their top, the valence bands have maxima at Γ (one valley, shared by 3 bands), at a point near k = (0.15, 0, 0.99) (4 valleys, in one spin–orbit branch, 0.11 eV lower), at the zone-boundary point k = (0, 0, 1) (one valley, in one spin–orbit branch, 0.14 eV lower) and at Γ (one valley, 0.20 eV lower). Here k is in the reciprocal axes of the conventional cell. Valleys with a barrier of under 15 meV between them count as one. Where the coupling parts the spins, a valley that is named for a point may lie beside it.", "The undoped crystal's own electrons and holes change the coefficient by 10 μV/K or more up to 10¹⁸ per cm³ at 600 K and up to 10¹⁹ at 900 K, and the second set's often at heavier doping and lower temperature too. Those values, of which some even have their sign reversed, hang on the gap, and on giving electrons and holes the same relaxation time.", "The undoped values hang on the gap, and the coefficient above all on the assumption that electrons and holes have the same relaxation time. At 300 K the gap is too wide for the sums to give them.", "The highest power factor is sought among the dopings of 10¹⁷ to 10²¹ per cm³ that give the coefficient the carriers' own sign, and leave the Fermi level within 0.5 eV of the gap. At 900 K it is still rising at one of those limits."]}, "run_times": {"this_property": ["r²SCAN+SOC single point with band energies, 8 runs (12 atoms, 5×5×5 k-mesh): from 16 s (bands at 5 k-points) to 49 s (bands at 53 k-points) on 16 vCPUs (AMD EPYC), summing to 4.2 min.", "Gaussian-process model of a hybrid's correction to the bands, 3 runs: 2 to 3 s each on 4 vCPUs (AMD EPYC), summing to 7 s.", "HSE06+SOC single point with band energies, 3 runs (12 atoms, 16 k-points, light settings): from 2.9 min (bands at 9 k-points) to 3.7 min (bands at 12 k-points) on 16 vCPUs (AMD EPYC), summing to 10 min.", "BoltzTraP2, band interpolation and Boltzmann transport (12 atoms, 24 bands, 233 irreducible k-points): 21 s on 4 vCPUs (AMD EPYC).", "BoltzTraP2, band interpolation and search for valleys (12 atoms, 24 bands, 233 irreducible k-points): 21 s on 4 vCPUs (AMD EPYC).", "Together these used 3.9 vCPU-hours."]}}